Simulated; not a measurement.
{"formula": "Rb2AgHgBr5", "space_group": "Cmc2_1", "property": "electric field gradients and quadrupole couplings", "method": {"name": "r²SCAN+rVV10", "program": "dft", "known_error": "These runs use's own PAW data, which differ from the ground state's."}, "notes": ["The gradients are for atoms at rest. Vzz is the tensor's principal value of largest size. A coupling is the size of eQVzz/h, for the isotope's tabulated quadrupole moment Q (Stone, IAEA, INDC(NDS)-0833, 2021). A site's number counts its element's sites in the structure's order.", "Spin–orbit coupling is left out, which can move the gradients at and beside Hg. In our tests it moved some heavy elements' by next to nothing, and Bi's in Bi₂Se₃ by over half.", "We haven't compared a gradient at Hg with measurement, so the known error doesn't cover it.", "The remaining notes are on the crystal's structure and ground state.", "r²SCAN+rVV10 puts Cu's and Ag's filled d levels too high, so such a compound's gap is typically 1 to 2 eV too narrow, and can close."], "values": {"sites": {"Rb1": {"Vzz_1e21_V_per_m2": 1.34, "asymmetry": 0.28, "isotope": "87Rb", "quadrupole_coupling_size_MHz": 4.33, "highest_NQR_line_MHz": 2.19}, "Rb2": {"Vzz_1e21_V_per_m2": -0.68, "asymmetry": 0.4, "isotope": "87Rb", "quadrupole_coupling_size_MHz": 2.21, "highest_NQR_line_MHz": 1.13}, "Ag": {"Vzz_1e21_V_per_m2": 6.78, "asymmetry": 0.39}, "Hg": {"Vzz_1e21_V_per_m2": -5.27, "asymmetry": 0.14, "Vzz_axis": "at 23° to its shortest bond (to Br)", "isotope": "201Hg", "quadrupole_coupling_size_MHz": 49.3, "highest_NQR_line_MHz": 24.8}, "Br1": {"Vzz_1e21_V_per_m2": -30.6, "asymmetry": 0.69, "isotope": "79Br", "quadrupole_coupling_size_MHz": 228, "highest_NQR_line_MHz": 123}, "Br2": {"Vzz_1e21_V_per_m2": 9.49, "asymmetry": 0.75, "isotope": "79Br", "quadrupole_coupling_size_MHz": 70.8, "highest_NQR_line_MHz": 38.6}, "Br3": {"Vzz_1e21_V_per_m2": 25.7, "asymmetry": 0.25, "isotope": "79Br", "quadrupole_coupling_size_MHz": 192, "highest_NQR_line_MHz": 96.8}, "Br4": {"Vzz_1e21_V_per_m2": 14.2, "asymmetry": 0.27, "isotope": "79Br", "quadrupole_coupling_size_MHz": 106, "highest_NQR_line_MHz": 53.5}, "Br5": {"Vzz_1e21_V_per_m2": 26.5, "asymmetry": 0.01, "isotope": "79Br", "quadrupole_coupling_size_MHz": 198, "highest_NQR_line_MHz": 99.0}}}, "structure": {"cell": {"a": 4.368, "b": 19.703, "c": 13.31}, "sites": [["Rb", "4a", 0, 0.1195, 0], ["Rb", "4a", 0, 0.1318, 0.3784], ["Ag", "4a", 0, 0.2308, 0.7195], ["Hg", "4a", 0, 0.4185, 0.1481], ["Br", "4a", 0, 0.0365, 0.7438], ["Br", "4a", 0, 0.306, 0.3354], ["Br", "4a", 0, 0.2977, 0.0585], ["Br", "4a", 0, 0.3639, 0.6898], ["Br", "4a", 0, 0.4872, 0.9732]], "relaxed_in": "r²SCAN+rVV10", "starting_structure": "a calculated one from the Alexandria database"}, "ground_state": {"method": "r²SCAN+rVV10", "program": "dft", "energy_above_hull_meV_per_atom": 22, "magnetic_order": "none"}, "notes_on_the_results": {"notes": ["Among the atoms of Hg, Vzz lies along 2 different directions."]}, "run_times": {"this_property": ["r²SCAN+rVV10 single point with electric field gradients (18 atoms, 80 k-points): 93 s on 4 vCPUs (Intel Xeon)."]}}